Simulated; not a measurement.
{"formula": "Cu6TaNbSe8", "space_group": "F-43m", "property": "point defect", "of": {"defect": "N on Se's site", "site": ["Se", "16e", 0.1245, 0.1245, 0.1245]}, "method": {"name": "DD-RSH-CAM supercell at one k-point, with the atoms held where r²SCAN left them after a search in PBEsol, and corrected for its size", "program": "VASP 6.6.1, with our DFT code for the band gap and the permittivities, and pydefect 0.10.1 for the correction", "known_error": "Four deep acceptors' levels were 0.4 to 1.2 eV deeper than measured."}, "notes": ["Each charge's spin was chosen at a k-point that splits degenerate levels, and in PBEsol unless another came close there, so a higher one may be the true one. Only the nearest neighbours are listed, so longer bonds may be left out.", "The remaining notes are on the crystal's structure and ground state.", "r²SCAN puts Cu's and Ag's filled d levels too high, so such a compound's gap is typically 0.6 to 1.1 eV too narrow, and can close."], "caution": "Some of these results are doubtful; see the notes after them.", "values": {"host_band_gap_eV": 2.73, "stable_charges": [1, 0, -1], "transition_levels": [{"charges": "+1/0", "above_valence_band_eV": 0.57, "below_conduction_band_eV": 2.16}, {"charges": "0/-1", "above_valence_band_eV": 1.2, "below_conduction_band_eV": 1.54}]}, "structure": {"cell": {"a": 11.33}, "sites": [["Cu", "24f", 0.2503, 0, 0], ["Ta", "4a", 0, 0, 0], ["Nb", "4b", 0.5, 0.5, 0.5], ["Se", "16e", 0.1245, 0.1245, 0.1245], ["Se", "16e", 0.6247, 0.6247, 0.6247]], "relaxed_in": "r²SCAN", "starting_structure": "a calculated one from the Materials Project"}, "ground_state": {"method": "r²SCAN", "program": "our DFT code", "energy_above_hull_meV_per_atom": 0, "magnetic_order": "none"}, "notes_on_the_results": {"notes": ["Charges from +1 to −1 were calculated, in a supercell of 64 atoms whose images lie 11.3 Å apart. There, at one mean-value k-point, away from Γ, VASP relaxed ten defect structures with PBEsol, and then, with r²SCAN, the best at each charge that the defect held. A relaxation stops, often at its first step in the second functional, once it is predicted to gain under 4 meV more in the first or 8 meV in the second, and that gain is counted. One that runs out of steps may have up to 50 meV left. The size correction (after Kumagai and Oba) uses a static permittivity of 7.0. Of two sites it is on the one that is lowest at a charge of −1, by 0.15 eV in PBEsol. Its other charges were started only there, and on another site its levels may differ.", "VASP then ran DD-RSH-CAM on three of the defect's structures and on the perfect cell, with the atoms held. Those are the states that were stable in r²SCAN or might become so, and the hybrid hasn't tested any other charge. The valence-band top is the perfect cell's highest level, moved by r²SCAN's step from its k-point to the true top, and the gap of 2.7 eV is DD-RSH-CAM's by our DFT code. These values leave out spin–orbit coupling, which narrows the ground state's gap by 0.02 eV. DD-RSH-CAM's share of exact exchange falls from 100% at short range to 15% at long range, which is the inverse of the crystal's electronic permittivity, and is half way between at 0.4 Å. Where a band edge is made of d levels whose shell isn't full, DD-RSH-CAM's gap can be far too wide: by 1 to 3 eV in the monoxides from MnO to NiO (Liu et al., 2020, J. Phys.: Condens. Matter 32, 015502). In our tests it is 0.7 eV too wide in TiO₂, whose shell is empty, and in LiCoO₂, whose cobalt has no moment, it is 6.5 eV where HSE06 gives 4.2. In our tests DD-RSH-CAM gives Cu₂O its measured gap, but makes those of CuCl, CuBr and CuI 0.5 to 0.8 eV too wide.", "As the Fermi level rises through the gap, the defect's charge goes from +1 to 0, then −1. (+1/0) lies 0.57 eV above the valence-band top and 2.16 eV below the conduction-band bottom. (0/−1) lies 1.20 eV above the valence-band top and 1.54 eV below the conduction-band bottom.", "Counting from the valence-band top, the study from r²SCAN's energies, in HSE06's gap of 2.3 eV, has (0/−1) at 0.36 eV. That puts (0/−1) 1.94 eV below HSE06's conduction-band bottom. Not all of that study's levels are settled.", "At a charge of −1, it has 1 Ta at 1.88 Å and 3 Cu at 2.03 Å, where Se had 1 Ta at 2.44 Å and 3 Cu at 2.45 Å, and lies 0.7 Å off the site. At a charge of 0, with one unpaired electron and 84% of the atoms' spin on one Cu, it has 1 Ta at 1.88 Å and 3 Cu at 2.02 Å, where Se had 1 Ta at 2.44 Å and 3 Cu at 2.45 Å, and lies 0.7 Å off the site. At a charge of +1, with two unpaired electrons and 85% of the atoms' spin on two Cu, it has 1 Ta at 1.88 Å and 3 Cu at 2.00 Å, where Se had 1 Ta at 2.44 Å and 3 Cu at 2.45 Å, and lies 0.7 Å off the site.", "At a charge of 0, DD-RSH-CAM leaves a force of 1.6 eV/Å, net of any in the perfect cell, on an atom, so that state might gain up to some tenths of an eV by relaxing."]}, "run_times": {"this_property": ["Our DFT code, r²SCAN DFPT permittivity and Born charges with their ground state (16 atoms, 4×4×4 k-mesh, further k-points of its own for the field's response): 22 s on 16 vCPUs (AMD EPYC).", "Our DFT code, RPA@r²SCAN dielectric matrix at one q-point with its ground state (16 atoms, 1 k-point, 1,517 empty bands, 150 eV screening cutoff): 28 s on 16 vCPUs (AMD EPYC).", "Our DFT code, DD-RSH-CAM single point (16 atoms, 3×3×3 k-mesh): 59 s on 16 vCPUs (AMD EPYC).", "Our DFT code, DD-RSH-CAM's screened stand-in single point with band energies (16 atoms, 3×3×3 k-mesh, bands at 1 k-point): 85 s on 16 vCPUs (AMD EPYC).", "Our DFT code, r²SCAN single point (16 atoms, 3×3×3 k-mesh): 14 s on 4 vCPUs (AMD EPYC).", "Our DFT code, HSE06 single point with band energies (16 atoms, 3×3×3 k-mesh, bands at 1 k-point): 56 s on 16 vCPUs (AMD EPYC).", "Our DFT code, r²SCAN single point with band energies (16 atoms, 4×4×4 k-mesh, bands at 4 k-points): 25 s on 4 vCPUs (AMD EPYC).", "Our DFT code, r²SCAN DFPT Γ-point phonons, permittivity and Born charges with their ground state (16 atoms, 4×4×4 k-mesh, further k-points of its own for the field's response): 63 s on 16 vCPUs (AMD EPYC).", "pydefect, finite-size charge corrections, 17 runs: 2 to 5 s each on 4 vCPUs, summing to 42 s.", "Its runs, timed or not, include those on the perfect crystal, and the semilocal search for the defect's structures."]}}